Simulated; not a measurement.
{"step": "Ti(CH3CH(CH3)O)2* + H* → Ti(CH3CH(CH3)O)* + CH3CH(CH3)OH*", "face": "C54-TiSi₂(131)", "about": "Part of a network of reactions for the thermal atomic layer deposition of TiSi2 on itself. The slab was cut from the crystal at rev-vdW-DF2's lattice (a = 4.805, b = 8.267, c = 8.541 Å), and is 7.5 Å thick, with its lowest 50% of atoms held and Si and Ti outermost. In rev-vdW-DF2 its surface energy is 10% above that of the lowest face that was tried, (111), at chemical potentials midway between those of the film's equilibria with its two neighbouring solids. In rev-vdW-DF2's tests of this slab with Cl, CO and an adatom, a finer k-mesh than the energies' moved an energy of adsorption by up to 0.01 eV (0.8%), a wider cell (where the site was the same) by 0.008 eV (0.5%), and more held layers by 0.01 eV (0.7%), where the percentages are of those energies' mean size. By rev-vdW-DF2's static energies this ending would take up more Si even at the film's Si-poor limit, so a lone fragment here binds to a face that would probably be partly covered. The film is taken to be this form of the crystal, though it may grow in another, or be amorphous.", "method": "Plane-wave PAW DFT in our DFT code. rev-vdW-DF2 made the structures and vibrations, from starts that learned potentials proposed, and r²SCAN+rVV10, optB88-vdW and RPBE are single points on those structures. optB88-vdW is close kin to rev-vdW-DF2, so their agreement shows little, and RPBE has no dispersion, so it binds large fragments too weakly. A star marks what is adsorbed. Each fragment is alone in its cell on a clean face, where a film that grows is crowded and rough. Energies are electronic, with no zero-point energy unless they say so. The slab is Ti24Si48, with its lowest 36 atoms held, in a cell of 1.11 nm² by 25 Å, with a dipole correction. Its k-mesh is 2×2 shifted for structures and 3×3 shifted for energies, which are extrapolated from a Gaussian smearing of 0.2 eV. Each energy had a search for lower electronic states. rev-vdW-DF2's also tested for a magnet, and the other methods have spin only where it found one. Wavenumbers are with the slab held still, so by the reduced mass the stretch of a bond to one of its atoms is too low, by up to about half where that atom is much the lighter. Reactants and products are each at their lowest found, and apart, from runs that aren't among those timed here. Atoms count as bonded within 1.22 times the sum of their covalent radii plus 0.1 Å, and hollows of different stacking aren't told apart.", "search": "The learned potential PET-MAD began 18 scans and 40 guesses with the bonds half made, and refined the lowest, which it also tried at 24 other places. Another learned potential climbed from 32 copies of the lowest tops. DFT tried 3 of the lowest paths, and a lower one may exist. Moves between sites and conformers are taken to be faster than the step. One calculator jumped between all these structures, which is the likely cause of any warning on its trajectory's energy.", "known_errors": ["Against 15 barriers of small molecules on Ru, Rh, Ir and NiAl, derived from measurements (three are those of functionals that match molecular beams, one of them RPBE), the mean absolute error was 0.41 eV (46% of the mean size) in rev-vdW-DF2, 0.50 (55%) in r²SCAN+rVV10, 0.35 (39%) in optB88-vdW and 0.16 (18%) in RPBE. On average rev-vdW-DF2 put the 7 from the gas 0.56 eV (77%) too low, the 5 splittings on the surface 0.29 eV (31%) too low and the 3 recombinations 0.28 eV (22%) too high. In rev-vdW-DF2, 29 differences between them of over 0.2 eV (0.87 on average) were 58% off, and 86% had the right sign. So rev-vdW-DF2 missed our pass mark (0.2 eV and 25%, with differences under 50% off and 85% right in sign). RPBE met it. Trends between faces are barely tested. No measured case had a halogen, a precursor or a large ligand, or was on Mo or a silicide.", "In all 26 whole reactions that were checked against tabulated enthalpies (of metal halides, carbonyls and RuO₄), all four methods put the way from the gaseous precursor to the film too far uphill, by a mean 1.6 to 1.9 eV a molecule (47% to 57% of the mean size). Their spread doesn't show this error, and how it's shared among the steps is unknown.", "A random 162 steps were searched again on PET-MAD alone, about three times as hard and from another seed. In rev-vdW-DF2 its top was over 0.1 eV lower (about 14% of a typical barrier) in 24, and that much higher in 11. Only 10 of the lower ones were converged saddles that lead to the products, and those were at most 0.5 eV lower.", "As a test of the program alone, VASP made r²SCAN+rVV10 single points on the same structures for 1099 steps of smaller fragments without spin. Its barriers differed from our DFT code's by a mean 0.004 eV (0.6% of their mean size), and by at most 0.03."], "outcome": "In DFT a rough band between a minimum of the reactants and one of the products showed no saddle above both, so the top is the highest minimum on it.", "top_above_the_reactants_eV": {"rev-vdW-DF2": 2.17, "r²SCAN+rVV10": 2.16, "optB88-vdW": 2.2, "RPBE": 1.98, "range": "0.22 eV, 10% of their mean size (0.04 eV without RPBE)"}, "reaction_energy_eV": {"rev-vdW-DF2": 1.72, "r²SCAN+rVV10": 1.77, "optB88-vdW": 1.78, "RPBE": 1.44, "range": "0.34 eV, 20% of their mean size (0.06 eV without RPBE)", "signs": "agree"}, "rates": {"about": "By transition-state theory, at kT/h over the highest in free energy of the top and the two sides, with no tunnelling, diffusion or count of equivalent paths. Where two fragments meet, a constant is per site, and is to be multiplied by both coverages. The adsorbate's atoms vibrate harmonically on a rigid slab, with imaginary modes and those under 50 cm⁻¹ raised to that, which understates the entropy of what is loosely bound.", "°C": [200, 300, 400], "forward": {"rev-vdW-DF2_zero_point_change_to_the_top_eV": 0.1, "rev-vdW-DF2_prefactor_over_the_top_at_300_°C_per_s": "5.6e+13", "log10_rate_constant_per_s": {"rev-vdW-DF2": [-10.6, -6.3, -3.2], "r²SCAN+rVV10": [-10.5, -6.2, -3.1], "optB88-vdW": [-11.0, -6.6, -3.5], "RPBE": [-8.5, -4.6, -1.8], "range": [2.5, 2.0, 1.7], "range_without_RPBE": [0.5, 0.4, 0.4]}}, "backward": {"rev-vdW-DF2_zero_point_change_to_the_top_eV": -0.03, "rev-vdW-DF2_prefactor_over_the_top_at_300_°C_per_s": "7.9e+12", "log10_rate_constant_per_s": {"rev-vdW-DF2": [8.3, 9.2, 9.8], "r²SCAN+rVV10": [8.9, 9.7, 10.2], "optB88-vdW": [8.6, 9.4, 10.0], "RPBE": [7.4, 8.4, 9.2], "range": [1.5, 1.3, 1.0], "range_without_RPBE": [0.6, 0.5, 0.4]}}}, "in_rev-vdW-DF2": {"apart": {"Ti(CH3CH(CH3)O)2*": "Ti to 3 Si and 2 Ti; O to 1 Ti (×2)", "H*": "H to 2 Ti", "Ti(CH3CH(CH3)O)*": "Ti to 4 Si and 2 Ti; O to 1 Ti", "CH3CH(CH3)OH*": "O to 1 Ti"}, "along_the_path": {"before": {"eV_against_the_top_on_the_structures_mesh": -1.8, "parting_Ti1–O12_Å": 1.95, "forming_O12–H24_Å": 2.63, "bonded": "Ti to 3 Si and 2 Ti; O to 1 Ti (×2); H to 1 Si and 1 Ti"}, "top": {"eV_against_the_top_on_the_structures_mesh": 0.0, "parting_Ti1–O12_Å": 3.71, "forming_O12–H24_Å": 0.99, "bonded": "Ti to 3 Si and 2 Ti; O to 1 Ti (×2)"}, "after": {"eV_against_the_top_on_the_structures_mesh": 0.0, "parting_Ti1–O12_Å": 3.71, "forming_O12–H24_Å": 0.99, "bonded": "Ti to 3 Si and 2 Ti; O to 1 Ti (×2)"}}, "at_the_top": {"bonds_to_the_slab_Å": {"Ti1–Si(s)": [2.47, 2.54, 2.58], "Ti1–Ti(s)": [2.76, 3.0], "O12–Ti(s)": [2.2], "O23–Ti(s)": [2.03]}, "own_bonds_Å": {"C2–C6": 1.52, "C6–C8": 1.51, "C6–O12": 1.46, "C13–C17": 1.53, "C17–C19": 1.52, "Ti1–O23": 1.98, "C17–O23": 1.44}, "bader_charge_e": 0.41, "bader_charges_e": {"Ti1": 1.17, "C2": 0.01, "C6": 0.46, "C8": 0.02, "O12": -1.14, "C13": -0.03, "C17": 0.48, "C19": 0.03, "O23": -1.17}, "work_function_eV": {"clean": 4.38, "with_it": 2.9}, "d_band_centre_of_the_bonded_atoms_when_clean_eV": 0.95, "moment_of_the_cell_μB": 0.85, "largest_move_of_a_slab_atom_Å": 0.2, "wavenumbers_cm-1": "40 43 57 61 69 74 95 116 124 142 177 183 202 205 209 238 261 283 319 359 382 394 446 471 503 527 793 816 889 896 900 913 917 923 1071 1084 1100 1118 1134 1146 1227 1303 1314 1317 1338 1339 1357 1359 1362 1400 1421 1424 1428 1431 1441 1443 1452 2854 2872 2895 2907 2921 2934 2939 2984 2989 2998 3007 3014 3018 3035 3386", "structure_Å": "Ti1 0.00 0.00 1.35; C2 1.58 2.58 3.80; H3 1.71 3.64 3.54; H4 1.38 2.50 4.87; H5 0.71 2.22 3.23; C6 2.82 1.78 3.43; H7 3.70 2.19 3.96; C8 2.71 0.30 3.72; H9 3.63 -0.23 3.43; H10 1.89 -0.16 3.13; H11 2.51 0.13 4.78; O12 3.11 1.92 2.01; C13 -1.76 -0.25 3.69; H14 -2.48 -0.15 4.52; H15 -0.76 -0.01 4.09; H16 -2.06 0.51 2.93; C17 -1.78 -1.65 3.09; H18 -2.79 -1.85 2.68; C19 -1.40 -2.74 4.08; H20 -0.39 -2.56 4.48; H21 -1.41 -3.72 3.58; H22 -2.11 -2.77 4.92; O23 -0.84 -1.68 2.00; H24 3.32 2.86 1.78; Si(s) 1.07 -0.98 -0.65; Si(s) -1.76 0.32 -0.51; Si(s) -0.06 2.23 0.14; Ti(s) 2.50 1.06 0.08; Ti(s) -1.14 -2.15 0.04"}}, "run_times": ["a search for a fragment's poses with the learned potential PET-MAD (95 atoms): 1,161 s on 16 vCPUs (Intel Xeon).", "a search for a step's saddles with the learned potential PET-MAD (96 atoms): 2,208 s on 16 vCPUs (Intel Xeon).", "rev-vdW-DF2 search for a saddle and its ends in our DFT code, with the learned potential PET-MAD choosing the steps (96 atoms): 5,599 s on 16 vCPUs (AMD EPYC).", "rev-vdW-DF2 relaxation of a slab in our DFT code (72 atoms): 31 s on 16 vCPUs (AMD EPYC).", "rev-vdW-DF2 single point on a slab in our DFT code, with a search for lower electronic states, 3 runs (72 to 96 atoms): 14 to 344 s each on 16 vCPUs (AMD EPYC).", "r²SCAN+rVV10 single point on a slab in our DFT code, with a search for lower electronic states, 2 runs (72 to 96 atoms): 104 to 234 s each on 16 vCPUs (AMD EPYC).", "optB88-vdW single point on a slab in our DFT code, with a search for lower electronic states, 2 runs (72 to 96 atoms): 31 to 311 s each on 16 vCPUs (AMD EPYC).", "RPBE single point on a slab in our DFT code, with a search for lower electronic states, 2 runs (72 to 96 atoms): 40 to 139 s each on 16 vCPUs (AMD EPYC, Intel Xeon).", "searches for saddles and their ends with a learned potential, and not DFT (96 atoms): 52 s on one shared H100.", "rev-vdW-DF2 force constants of an adsorbate by finite differences in our DFT code, 4 runs (96 atoms): 597 to 1,143 s each on 16 vCPUs (AMD EPYC, Intel Xeon)."]}